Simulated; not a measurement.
{"film": "amorphous La₂Hf₂O₇", "guest": "Ni", "charge": "0", "method": "Plane-wave PAW DFT in our DFT code, at Γ, in fixed periodic cells with one added atom of the guest. Many starts were proposed by a learned potential, and r²SCAN found every structure here, with a cutoff of 330 eV, coarse grids and a held total spin. Energies are single points at those structures, with a free spin and the program's search for lower electronic states, in r²SCAN, r²SCAN+rVV10 and PBEsol at 570 eV, and in HSE06 and DD-PBE0 at 510 eV. (The cutoffs are smooth, and the program's warnings quote their upper ends, 10% higher.) Another method may prefer another site, spin or path than r²SCAN's. DD-PBE0 is PBE0 with 1/ε∞ of exact exchange, here 0.24. A full shell with a wide gap was tested for a magnetic state only in r²SCAN. There is no spin–orbit coupling, and no thermal or zero-point term. A cell's highest filled and lowest empty Kohn–Sham levels are given where they lie at the guest, shifted for its images, which can put them outside the gap.", "cells": "The film is modelled by 6 periodic cells, with no surface, which were chosen from 8 for a low energy and a wide gap. First the learned potential PET-MAD-S 1.6 quenched them from the melt at a median rate of about 80 K/ps, with springs to keep hot anions from pairing. r²SCAN, in an earlier build of our DFT code, then aged each by keeping whichever of over 100 local disturbances lowered it, and r²SCAN+rVV10 relaxed it to zero stress. This record uses 2 of them.", "check_against_measurements": "This film and charge haven't been checked. In the method's main check, which it missed, singly charged ions' barriers in SiO₂ and As₂Se₃ were about a quarter too low. Six looser comparisons were from 56% too low to 31% too high, and four disputed or doubtful measurements were missed by factors of 2 to 9.", "known_errors": "Cells' barriers scatter by a median 21% of their mean. A missed chain leaves a barrier too high, and a missed site too low. Searched twice as hard from another seed, 11 barriers under 2.8 eV moved by a mean of 7% (37% at worst). Higher ones are usually too high: 11 moved by a mean of 12% (39% at worst), mostly downwards. The RPA, at r²SCAN's structures, differed from 113 full shells' barriers by a mean of 4%, and VASP's r²SCAN from 14 barriers by 1%. In cells four times as large, 9 barriers at charge +1 moved by a mean of 1.4%, and 3 other saddles weren't found again. Real films have rarer and deeper traps, and other defects, than a few small cells do.", "film_alone": {"atoms_in_a_cell": {"Hf": 20, "La": 20, "O": 70}, "density_g_per_cm3": 7.73, "r²SCAN_permittivity_at_Γ_as_a_median_of_three_cells": {"static": 21.91, "optical": 4.13}, "gap_at_Γ_eV": {"r²SCAN": 4.1, "r²SCAN+rVV10": 4.03, "PBEsol": 3.6, "HSE06": 5.19, "DD-PBE0": 5.84}}, "definitions": "A cell's barrier is the highest top on the lowest chain of hops found that takes the guest from its lowest site to a site at least 10 Å away, and counts from the lowest site. The search, in r²SCAN, pulled the guest from the low sites in many directions, ran elastic bands between some of them, converged the saddles that mattered, and relaxed to both sides of each. The other methods were run only at the first site and r²SCAN's one or two highest tops, so they can miss their own highest. It's that atom's own barrier, with no field and no other defect. The charge is the whole cell's, and the barrier has no correction for its images. The film's strain energy is that of its atoms as they stand, with the guest taken away, over the untouched film. Its lasting change compares the last site with the first, each emptied and relaxed. Two of the film's atoms count as bonded up to 0.33 Å over their covalent radii's sum, unless both are Si, Ge, B or P and they share two or more N, O or C neighbours. A bond is listed as broken or made only if their distance also changes by over 0.5 Å, and a metal's contacts with metals, Si or Ge aren't listed.", "this_charge's_mean_energy_over_the_stablest_at_mid-gap_eV": {"r²SCAN": 0.57, "HSE06": 1.26}, "mean_barrier_eV": {"r²SCAN": 1.68, "r²SCAN+rVV10": 1.67, "PBEsol": 1.65, "HSE06": 1.78, "DD-PBE0": 1.78}, "methods_spread_percent_of_r²SCAN's": 8, "methods_agree_on_the_cells'_order": true, "rates": {"about": "log₁₀ of the rate a second of such a move, from each method's mean barrier, with an assumed prefactor of 10¹³ a second, no field, and the film and the charge unchanged. An error of 0.2 eV is 1.5 powers of ten at 400 °C.", "100 °C": {"r²SCAN": -9.7, "r²SCAN+rVV10": -9.6, "PBEsol": -9.3, "HSE06": -11.0, "DD-PBE0": -11.0, "r²SCAN's_slowest_and_fastest_cells": [-10.6, -8.7]}, "400 °C": {"r²SCAN": 0.4, "r²SCAN+rVV10": 0.5, "PBEsol": 0.6, "HSE06": -0.3, "DD-PBE0": -0.3, "r²SCAN's_slowest_and_fastest_cells": [-0.1, 0.9]}}, "by_cell": {"cell 1": {"search": "172 pulls and 11 bands met 93 sites and 20 converged saddles, in 5,961 force calls, of which the last 3,870 gained little or nothing.", "barrier_eV": {"r²SCAN": 1.61, "r²SCAN+rVV10": 1.61, "PBEsol": 1.57, "HSE06": 1.65, "DD-PBE0": 1.66}, "r²SCAN": {"lowest_site": {"film's_bonds_changed": "none", "neighbours_Å": "O 1.79, O 1.90, La 2.78", "guest's_Bader_charge_e": 0.12, "cell's_moment_μB": 0, "highest_filled_level": {"over_the_film's_valence_edge_eV": 1.84, "share_on_the_guest": 0.82}, "film's_strain_energy_eV": 0.33, "atoms_within_3.6_Å_of_the_guest_xyz": "O 1.29 1.09 0.60; O -1.42 -1.07 -0.67; La 0.53 -1.32 -2.39; O -1.47 2.39 -0.57; Hf -2.39 0.66 -1.49; O -1.36 0.70 2.57; La -2.02 -1.40 1.75; Hf 3.04 0.22 0.01; O -1.09 0.67 -2.94; Hf -2.05 2.22 1.43; La 0.92 1.52 3.05; O -3.43 0.68 0.50; La 0.94 3.43 -0.34; O 2.91 -1.29 -1.64"}, "highest_top": {"distance_from_the_lowest_site_Å": 3.0, "film's_bonds_changed_since_then": {"made": {"La–O": 1}}, "neighbours_Å": "O 1.89, O 2.03, La 2.50, La 3.27", "guest's_Bader_charge_e": 0.26, "cell's_moment_μB": 0.0, "guest's_Hirshfeld_moment_μB": 0.27, "highest_filled_level": {"over_the_film's_valence_edge_eV": 2.76, "share_on_the_guest": 0.66}, "film's_strain_energy_eV": 1.07, "atoms_within_3.6_Å_of_the_guest_xyz": "O -0.85 0.07 -1.69; O 1.63 -1.19 -0.23; La -0.17 -2.20 1.18; O 0.32 0.09 2.56; O -1.81 2.15 -0.28; Hf -2.72 0.27 -0.92; La 0.21 2.29 -1.79; O 2.40 1.59 -0.94; O -2.68 -1.75 -0.23; La -2.01 1.50 2.10; Hf 3.36 -0.14 -0.06; O -2.07 -0.88 2.58"}, "hops": [{"top_eV": 0.92, "neighbours_at_the_top_Å": "O 1.83, O 2.22, La 2.95, La 2.96", "next_site_eV": 0.21, "neighbours_there_Å": "O 1.86, O 1.92, La 2.75, La 2.85, La 3.38", "guest_moves_Å": 1.7, "film's_largest_move_Å": 0.6}, {"top_eV": 1.08, "neighbours_at_the_top_Å": "O 1.91, O 1.98, O 2.23, La 2.68, La 2.96", "next_site_eV": 0.49, "neighbours_there_Å": "O 1.83, O 1.86, La 2.54", "guest_moves_Å": 1.9, "film's_largest_move_Å": 0.5, "lesser_sites_passed": 1}, {"top_eV": 1.61, "neighbours_at_the_top_Å": "O 1.89, O 2.03, La 2.50, La 3.27", "next_site_eV": 0.34, "neighbours_there_Å": "O 1.79, O 1.80, La 2.75", "guest_moves_Å": 2.3, "film's_largest_move_Å": 0.6, "lesser_sites_passed": 1}, {"top_eV": 1.54, "neighbours_at_the_top_Å": "O 1.84, O 2.02, O 2.31, La 2.58, La 2.85", "next_site_eV": 0.57, "neighbours_there_Å": "O 1.84, O 1.94, La 2.56", "guest_moves_Å": 2.9, "film's_largest_move_Å": 0.4, "lesser_sites_passed": 1}, {"top_eV": 1.09, "neighbours_at_the_top_Å": "O 1.99, O 2.03, O 2.08, La 2.68, Hf 3.49", "next_site_eV": 0.1, "neighbours_there_Å": "O 1.84, O 1.86, La 2.71", "guest_moves_Å": 2.4, "film's_largest_move_Å": 0.3, "lesser_sites_passed": 1}, {"top_eV": 1.54, "neighbours_at_the_top_Å": "O 1.97, O 2.15, O 2.32, La 2.46, La 3.62", "next_site_eV": 1.12, "neighbours_there_Å": "O 1.84, O 1.95, O 2.46, Hf 2.49, La 2.52", "guest_moves_Å": 3.8, "film's_largest_move_Å": 0.3, "lesser_sites_passed": 2}], "film's_bonds_changed_at_the_end": "none", "lasting_change_in_the_film_eV": 0.0}}, "cell 2": {"search": "4 paths that a learned potential proposed, 436 pulls and 35 bands met 175 sites and 51 converged saddles, in 14,741 force calls, of which the last 3,856 gained little or nothing. It had gone on from a lower site that was found after it first ended.", "barrier_eV": {"r²SCAN": 1.75, "r²SCAN+rVV10": 1.74, "PBEsol": 1.73, "HSE06": 1.9, "DD-PBE0": 1.9}, "r²SCAN": {"lowest_site": {"film's_bonds_changed": {"broken": {"Hf–O": 1, "La–O": 6}, "made": {"Hf–O": 2, "La–O": 7}}, "neighbours_Å": "O 1.77, O 1.81, La 3.07, La 3.36", "guest's_Bader_charge_e": 0.16, "cell's_moment_μB": 0, "highest_filled_level": {"over_the_film's_valence_edge_eV": 1.93, "share_on_the_guest": 0.79}, "film's_strain_energy_eV": 0.35, "atoms_within_3.6_Å_of_the_guest_xyz": "O -1.34 -0.43 1.08; O 1.09 0.93 -1.11; Hf -2.50 0.94 -0.02; O 1.86 -1.65 1.45; La 2.88 0.19 0.41; O -1.70 1.84 -1.72; La 0.47 3.03 -0.08; La -1.05 -0.24 -2.88; O -2.77 -0.80 -1.21; O -1.64 2.32 1.43; O 1.82 2.22 1.62; La 1.58 -2.88 -0.71; O -0.20 -2.60 -2.43; La -2.57 -2.42 0.64"}, "highest_top": {"distance_from_the_lowest_site_Å": 7.8, "film's_bonds_changed_since_then": {"broken": {"Hf–O": 2, "La–O": 7}, "made": {"Hf–O": 1, "La–O": 7}}, "neighbours_Å": "O 1.87, O 2.21, O 2.26, La 2.63, La 2.68", "guest's_Bader_charge_e": 0.24, "cell's_moment_μB": 0, "highest_filled_level": {"over_the_film's_valence_edge_eV": 2.27, "share_on_the_guest": 0.83}, "film's_strain_energy_eV": 0.7, "atoms_within_3.6_Å_of_the_guest_xyz": "O 0.31 -1.85 0.05; O -0.73 1.73 -1.18; O 0.43 1.84 1.23; O 0.73 -0.61 -2.44; La -1.95 1.45 1.00; La 1.63 1.55 -1.45; Hf -0.61 -1.93 1.94; O -0.83 -0.02 2.76; O 2.91 -0.45 -0.50; Hf 1.81 -2.09 -1.36; O -2.43 -1.98 0.85; La -1.51 0.23 -2.96; Hf 0.93 1.15 3.07"}, "hops": [{"top_eV": 1.23, "neighbours_at_the_top_Å": "O 1.86, O 2.04, O 2.23, La 2.66, La 2.74", "next_site_eV": 0.54, "neighbours_there_Å": "O 1.85, O 1.89, La 2.65, La 2.73", "guest_moves_Å": 1.6, "film's_largest_move_Å": 1.1, "lesser_sites_passed": 1}, {"top_eV": 1.49, "neighbours_at_the_top_Å": "O 1.89, O 2.07, O 2.23, La 2.41", "next_site_eV": 0.55, "neighbours_there_Å": "O 1.89, O 1.92, O 2.43, La 2.71, La 2.85", "guest_moves_Å": 2.6, "film's_largest_move_Å": 1.9, "lesser_sites_passed": 5}, {"top_eV": 1.55, "neighbours_at_the_top_Å": "O 1.88, O 1.97, O 2.32, La 2.48, La 2.72", "next_site_eV": 0.81, "neighbours_there_Å": "O 1.86, O 1.91, O 2.48, La 2.71, La 2.76", "guest_moves_Å": 3.7, "film's_largest_move_Å": 0.4, "lesser_sites_passed": 1}, {"top_eV": 1.75, "neighbours_at_the_top_Å": "O 1.87, O 2.21, O 2.26, La 2.63, La 2.68", "next_site_eV": 0.91, "neighbours_there_Å": "O 1.88, O 1.92, O 2.46, La 2.77", "guest_moves_Å": 2.1, "film's_largest_move_Å": 0.6, "lesser_sites_passed": 1}, {"top_eV": 1.5, "neighbours_at_the_top_Å": "O 1.94, O 2.11, O 2.31, O 2.36, Hf 2.75, La 2.91", "next_site_eV": 0.97, "neighbours_there_Å": "O 1.89, O 1.93, O 2.21, Hf 2.68", "guest_moves_Å": 1.3, "film's_largest_move_Å": 0.5}, {"top_eV": 1.46, "neighbours_at_the_top_Å": "O 1.89, O 1.93, O 2.39, Hf 2.53, La 2.62", "next_site_eV": 1.12, "neighbours_there_Å": "O 1.79, O 1.82, Hf 2.48, La 2.51", "guest_moves_Å": 1.6, "film's_largest_move_Å": 0.5}], "film's_bonds_changed_at_the_end": {"broken": {"Hf–O": 2, "La–O": 7}, "made": {"Hf–O": 1, "La–O": 7}}, "lasting_change_in_the_film_eV": 0.08}}}, "doubts": ["Some of these results are doubtful; see the notes after them."], "notes_on_the_results": {"doubts": ["At the highest top in cell 1, the state in HSE06 and DD-PBE0 has opposite spins on different atoms, but the structure was found without spin."]}, "run_times": ["further relaxations at one charge, in r²SCAN at the searches' cutoff, in our DFT code, 2 runs (111 atoms): 132 to 157 s each on one H100.", "a stretch of the search for hops, in r²SCAN at the searches' cutoff, in our DFT code, 4 runs (111 atoms): 579 to 1,255 s each on one H100.", "single points in r²SCAN, with the search for lower states, in our DFT code, 8 runs (110 to 111 atoms): 118 to 2,589 s each on 8 vCPUs (AMD EPYC 9755).", "single points in r²SCAN, then r²SCAN+rVV10, then PBEsol, with the search for lower states, in our DFT code, 6 runs (111 atoms): 720 to 1,016 s each on 8 vCPUs (AMD EPYC 9755).", "single points in HSE06, then DD-PBE0, with the search for lower states, in our DFT code, 6 runs (111 atoms): 45 to 75 s each on one H100.", "relaxations of the film with the guest taken out, in r²SCAN at the searches' cutoff, in our DFT code, 3 runs (110 atoms): 179 to 395 s each on 4 vCPUs (AMD EPYC 9755).", "bands that could complete a lower chain, in r²SCAN at the searches' cutoff, in our DFT code, 2 runs (111 atoms): 38 to 46 s each on one H100.", "searches for saddles and their ends with a learned potential, and not DFT, 2 runs (111 atoms): 155 to 193 s each on one shared H100.", "saddles from proposed paths, in r²SCAN at the searches' cutoff, in our DFT code (111 atoms): 100 s on one H100."]}